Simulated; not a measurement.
{"formula": "TlPt2Se3", "space_group": "P-3m1", "property": "lattice thermal conductivity", "of": {"temperature_K": 600}, "method": {"name": "the phonons' Boltzmann equation with three-phonon, four-phonon and isotope scattering, and wave-like tunnelling between branches, on forces from r²SCAN", "program": "The DFT code, phono3py 4.13 and FourPhonon 1.3, with our own scripts for the force constants", "known_error": "In our test of r²SCAN near 300 K on 44 crystals that are bonded in three dimensions, it lay typically 13% above single crystals' measured values and 50% above polycrystals', and one in ten was off by a factor of 2."}, "notes": ["The crystal is taken as perfectly ordered, and any mixing of its elements on one kind of site, as in a solid solution, would usually lower the conductivity, and greatly if their masses differ widely.", "The conductivity is a mean over directions, for the perfect lattice as it is at 0 K, whether or not that survives to this temperature.", "The force constants were fitted to the forces in 90 randomly displaced supercells, with Born charges found by perturbation theory with r²SCAN.", "The strongest bonds set the cubic forces' share, which says little of a loosely held atom.", "The carriers' medians are weighted by the heat that each mode carries, and that of the free path needn't be the product of the other two. These medians follow whichever modes still carry the heat, so more scattering can raise them.", "The carriers' speed along a direction is only its part that way, and the figures that name no direction are of the mean.", "Branches are counted from the lowest at each wavevector.", "The phonons' mesh has 729 wavevectors, and a listed mode's share of the heat is that of all its equivalent wavevectors together. The modes nearest Γ also stand for the longer waves that the mesh misses, so their shares, and those of the lowest frequencies, depend on the mesh. The four-phonon rates are sampled at random, so the lifetime and share of a mode that is scattered mostly that way can be far off.", "Tunnelling between branches is in the conductivity, and is left out of the shares of the heat and of the medians.", "An element's sites are numbered in the order in which the structure lists them.", "Wavevectors q are in the reciprocal axes of the conventional cell.", "The vibrations are calculated without spin–orbit coupling, which can shift them with such heavy atoms."], "caution": "The crystal's structure or ground state is in some doubt; see the notes after the results.", "values": {"conductivity_W_per_m_K": 1.3, "conductivity_by_axis_W_per_m_K": {"a": 1.9, "b": 1.9, "c": 0.21}, "isotopically_pure_conductivity_W_per_m_K": 1.3, "conductivity_in_100_nm_grains_W_per_m_K": 1.0, "conductivity_by_axis_within_one_100_nm_grain_W_per_m_K": {"a": 1.4, "b": 1.4, "c": 0.16}, "frequency_below_which_heat_is_carried_in_100_nm_grains_cm-1": {"50%": 31, "90%": 171}, "percent_of_heat_by_the_lowest_three_branches_in_100_nm_grains": 64, "lattice_thermal_diffusivity_mm2_per_s": 0.78, "isochoric_heat_capacity_MJ_per_m3_K": 1.69, "heat_carriers": {"median_free_path_nm": 16, "median_speed_km_per_s": 1.5, "median_lifetime_ps": 10, "percent_of_heat_capacity_that_carries_half_the_heat": 1.2}, "heat_carriers_along_the_best_direction": {"median_speed_km_per_s": 1.3, "median_lifetime_ps": 10, "percent_of_heat_capacity_that_carries_half_the_heat": 0.82}, "heat_carriers_along_the_worst_direction": {"median_speed_km_per_s": 0.68, "median_lifetime_ps": 16, "percent_of_heat_capacity_that_carries_half_the_heat": 0.21}, "frequency_below_which_heat_is_carried_cm-1": {"50%": 27, "90%": 144}, "percent_of_heat_by_frequency_cm-1": {"0 to 20": 36, "20 to 40": 36, "40 to 60": 5, "60 to 80": 2, "80 to 100": 3, "100 to 120": 1, "120 to 140": 6, "140 to 160": 4, "160 to 180": 3, "over 180": 5}, "percent_of_heat_by_branch": {"1": 17, "2": 28, "3": 27, "4": 1, "5": 0, "6": 0, "7 to 36": 26}, "modes_that_carry_the_most_heat": [{"branch": 3, "at": "q = (1/9, 0, 0)", "equivalent_wavevectors": 6, "frequency_cm-1": 19, "speed_km_per_s": 3.1, "lifetime_ps": 60, "percent_of_heat": 9.9}, {"branch": 3, "at": "q = (0, 1/9, 1/9)", "equivalent_wavevectors": 6, "frequency_cm-1": 19, "speed_km_per_s": 2.8, "lifetime_ps": 41, "percent_of_heat": 5.1}, {"branch": 2, "at": "q = (1/9, 0, 0)", "equivalent_wavevectors": 6, "frequency_cm-1": 11, "speed_km_per_s": 1.9, "lifetime_ps": 73, "percent_of_heat": 4.4}, {"branch": 2, "at": "q = (1/9, 0, 1/9)", "equivalent_wavevectors": 6, "frequency_cm-1": 11, "speed_km_per_s": 1.6, "lifetime_ps": 89, "percent_of_heat": 3.6}, {"branch": 3, "at": "q = (1/9, 0, 1/9)", "equivalent_wavevectors": 6, "frequency_cm-1": 21, "speed_km_per_s": 2.8, "lifetime_ps": 18, "percent_of_heat": 2.2}, {"branch": 2, "at": "q = (1/9, 1/9, 1/9)", "equivalent_wavevectors": 12, "frequency_cm-1": 20, "speed_km_per_s": 1.9, "lifetime_ps": 23, "percent_of_heat": 2.1}, {"branch": 3, "at": "q = (1/9, 1/9, 1/9)", "equivalent_wavevectors": 12, "frequency_cm-1": 31, "speed_km_per_s": 2.4, "lifetime_ps": 12, "percent_of_heat": 1.8}, {"branch": 2, "at": "q = (2/9, 0, 1/9)", "equivalent_wavevectors": 6, "frequency_cm-1": 21, "speed_km_per_s": 1.7, "lifetime_ps": 41, "percent_of_heat": 1.4}], "heat_capacity_weighted_anharmonic_linewidth_percent_of_frequency": 3.3, "that_linewidth_without_four_phonon_scattering_percent": 2.0, "cubic_forces_at_classical_thermal_displacements_percent_of_harmonic": 24, "four_phonon_percent_of_heat_carrying_phonons_scattering": 20, "tunnelling_percent_of_conductivity": 10}, "structure": {"cell": {"a": 7.465, "c": 6.019}, "sites": [["Tl", "2d", "1/3", "2/3", 0.3448], ["Pt", "1a", 0, 0, 0], ["Pt", "3e", 0.5, 0, 0], ["Se", "6i", 0.1695, 0.8305, 0.7916]], "relaxed_in": "r²SCAN", "starting_structure": "a calculated one from the Materials Project"}, "ground_state": {"method": "r²SCAN", "program": "dft", "energy_above_hull_meV_per_atom": 0, "magnetic_order": "none"}, "notes_on_the_results": {"notes": ["The conductivity would be 28% higher without four-phonon scattering, and 1% lower in the relaxation-time approximation.", "Our own correction for the longest sound waves, which phono3py's mesh samples poorly, gives 11% of the conductivity.", "The grains' walls are taken to scatter every phonon. The conductivity in grains includes 0.13 W/(m K) of tunnelling, which was calculated again with the walls' scattering added to the modes' widths. The values by axis within one grain include tunnelling.", "Tunnelling isn't calculated again for the mean values without four-phonon scattering and with one isotope of each element, but is held at 0.13 W/(m K).", "By the fitted force constants, the lowest optical mode at Γ is 48 cm⁻¹, moving the atoms mostly perpendicular to c, with 68% of its kinetic energy on Tl, 21% on Pt (15% on Pt2) and 11% on Se; and the lowest mode of the waves that double the cell, at A, is 20 cm⁻¹, moving the atoms mostly perpendicular to c, with 49% of its kinetic energy on Pt (38% on Pt2 and 11% on Pt1), 28% on Se and 23% on Tl. Under 40 cm⁻¹ the fit can be off by tens of cm⁻¹, and can hide a weak instability. A mode can be low because its atoms are heavy, so these shares needn't show which atom is held most loosely.", "A separate calculation of its harmonic spectrum, by frozen waves, found no imaginary mode at its own wavevectors.", "The remaining notes are on the crystal's structure and ground state.", "Without spin–orbit coupling, a narrow gap in r²SCAN of a compound of Sb, Te, Hg or Tl can be too wide as well as too narrow."]}, "run_times": {"this_property": ["Drawing of randomly displaced supercells: 2 s on 4 vCPUs (AMD EPYC).", "r²SCAN single point, 92 runs: from 9 s (48 atoms, 6 k-points) to 46 s (60 atoms, 12 k-points) on 16 vCPUs (AMD EPYC), summing to 33 min.", "r²SCAN single point, 2 runs (36 atoms, 2×2×2 k-mesh): 48 to 56 s each on 4 vCPUs (Intel Xeon).", "r²SCAN DFPT permittivity and Born charges with their ground state (12 atoms, 5×5×5 k-mesh, 175-point k-mesh for the density and further k-points of its own for the field's response): 1.8 min on 16 vCPUs (AMD EPYC).", "phono3py and FourPhonon, phonon Boltzmann transport with three-phonon scattering and randomly sampled four-phonon processes, after a fit of force constants to given forces (12 atoms, 729 three-phonon q-points): 3.6 min on 16 vCPUs (AMD EPYC).", "Together these used 10 vCPU-hours."]}}